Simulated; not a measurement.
{"formula": "PdRhO4", "space_group": "P2_1/c", "property": "relaxed structure and formation energy", "method": {"name": "r²SCAN", "program": "dft", "known_error": "On oxides and halides in our tests, it missed measured formation enthalpies by 0.07 eV per atom and volumes by 1% on average. Its competing phases and elements may have used any of our builds. Put on one zero, their energies agreed within 0.13 meV per atom in nine of ten, but about one magnetic run in fifty ended in another state."}, "notes": ["A learned potential took the relaxation's first steps, and DFT finished it. No distortion of lower symmetry was looked for, except any that an order of spins or orbitals brings, so the crystal may be unstable against one.", "The hull is built from a list of measured and predicted phases of these elements, in the same method. Most of those were relaxed by a learned potential and then loosely by DFT, which in a few left the potential's cell as it was.", "In our tests the cohesive energies of 22 transition metals missed by 0.4 eV per atom on average, and a compound carries its elements' errors in proportion.", "A label such as O1 counts that element's sites, in the structure's order.", "The formation energy is relative to fcc Pd (ferromagnetic in r²SCAN, unlike the real metal; the moments lower that metal by about 10 meV per Pd atom), fcc Rh and O₂ molecules.", "Our list of phases has no other structure of this formula, so none was compared.", "Without a U, r²SCAN can turn an insulating oxide or halide with moments into a metal.", "The calculation leaves out spin–orbit coupling, which is strong on Rh, and can change or remove the moments, and with them the order and any gap.", "r²SCAN can give a metal moments that are too large, or that the real one lacks, and can choose the wrong order."], "caution": "Some of these results are doubtful; see the notes after them.", "structure": {"cell": {"a": 5.546, "b": 4.389, "c": 5.552, "beta": 112.6}, "sites": [["Pd", "2a", 0, 0, 0], ["Rh", "2d", 0.5, 0, 0.5], ["O", "4e", 0.1777, 0.2387, 0.3253], ["O", "4e", 0.3342, 0.7293, 0.6677]], "relaxed_in": "r²SCAN", "before_relaxation": {"source": "a calculated one from the Alexandria database", "space_group": "P2_1/c", "cell": {"a": 5.653, "b": 4.442, "c": 5.649, "beta": 112.68}, "sites": [["Pd", "2a", 0, 0, 0], ["Rh", "2d", 0.5, 0, 0.5], ["O", "4e", 0.1805, 0.2403, 0.3252], ["O", "4e", 0.333, 0.7347, 0.6714]]}}, "values": {"formation_energy_eV_per_atom": -0.691, "energy_above_hull_meV_per_atom": 11, "cohesive_energy_eV_per_atom": 4.18, "band_gap_eV": 0.0, "states_at_fermi_level_per_eV_per_atom": 0.13, "unenhanced_sommerfeld_coefficient_mJ_per_K2_per_mol_of_atoms": 0.32, "density_g_per_cm3": 7.27, "volume_Å3_per_atom": 10.4, "magnetic_order": "ferromagnetic", "kind_of_order_is_decided_in_this_method": false, "net_moment_μB_per_formula_unit": 1.0, "dimensions_of_bonding": 3, "is_polar": false, "nearest_neighbours_Å": {"Rh–O": 1.94, "Pd–O": 1.99}, "neighbours": {"Pd": "6 O (4 at 1.99 and 2 at 2.00 Å) [PdO₆ octahedron, angles 78 to 102°]", "Rh": "6 O (2 at 1.94, 2 at 1.98 and 2 at 1.99 Å) [RhO₆ octahedron, angles 79 to 101°]", "O1": "1 Rh at 1.98 Å and 2 Pd at 1.99 Å", "O2": "2 Rh at 1.94 and 1.99 Å and 1 Pd at 2.00 Å"}, "shortest_distances_of_other_pairs_Å": {"Pd–Rh": 3.08, "Pd–Pd": 3.54, "Rh–Rh": 3.54}, "lowest_mixture_of_other_formulas": [{"formula": "PdO2", "space_group": "Pnnm", "share_of_atoms": 0.5, "formation_energy_eV_per_atom": -0.449, "structure_is_by_analogy": true}, {"formula": "RhO2", "space_group": "P4_2/mnm", "share_of_atoms": 0.5, "formation_energy_eV_per_atom": -0.956, "structure_is_from": "the Materials Project"}], "energy_above_that_mixture_meV_per_atom": 11}, "notes_on_the_results": {"notes": ["The states at the Fermi level are averaged over about 0.1 eV. Its bands overlap so little that this average may be what gives it most of them, so they and the Sommerfeld coefficient are only rough.", "Through its 6 O, Pd shares edges with 2 Rh, and corners with 4 Pd (Pd–O–Pd 125°) and 4 Rh. Through its 6 O, Rh shares edges with 2 Pd, and corners with 4 Pd and 4 Rh (Rh–O–Rh 128°).", "The magnetic order is undecided, since the lowest states are too close to rank with confidence.", "It has no gap, as the valence and conduction bands overlap, by at least 0.20 eV."]}, "run_times": {"relaxation_and_ground_state": ["The learned potential PET-MAD, first guess at the structure, which DFT may not use (12 atoms): 15 s on 4 vCPUs (AMD EPYC).", "r²SCAN single point, 2 runs (12 atoms): 10 s (72 k-points, spin-polarised) and 12 s (216 k-points, light settings) on 4 vCPUs (AMD EPYC).", "r²SCAN single point, 20 runs (spin-polarised): from 7 s (12 atoms, 216 k-points, light settings) to 2.1 min (48 atoms, 192 k-points) on 16 vCPUs (AMD EPYC), summing to 7.8 min.", "r²SCAN relaxation, 4 runs (spin-polarised): from 20 s (12 atoms, 288 k-points, 6 steps) to 4.3 min (48 atoms, 192 k-points, 6 steps) on 16 vCPUs (AMD EPYC), summing to 6.4 min.", "r²SCAN single point with band energies, 4 runs (12 atoms, 768 k-points, spin-polarised): from 17 s (bands at 37 k-points) to 31 s (bands at 482 k-points) on 16 vCPUs (AMD EPYC), summing to 1.7 min.", "Together these used 4.2 vCPU-hours."]}}